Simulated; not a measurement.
{"formula": "BaSrCoF6", "space_group": "P-31c", "property": "effective masses", "method": {"name": "r²SCAN+U without spin–orbit coupling or phonons, as the bare bands' conductivity masses, averaged over each edge's carriers at 300 K", "program": "The DFT code and BoltzTraP2 26.3.1", "known_error": "Our tests don't cover masses that fail their checks, or that are from a gap under 0.1 eV."}, "notes": ["Values are capped at 50 mₑ. A heavier mass is only rough, and the interpolation's noise can make it far too light.", "These masses can depend strongly on the U, and with the same U two codes differed by a quarter in one of our tests. Real carriers in such a crystal may hop as small polarons, which are left out.", "The remaining notes are on the crystal's structure and ground state.", "In our tests on five chlorides and bromides, the gap in r²SCAN with a U was up to 1.5 eV too narrow. We have tested no fluoride, whose gap may be several eV too narrow.", "r²SCAN+U can choose the wrong magnetic order, or give one to a crystal that really has none."], "caution": "Some of these results are doubtful; see the notes after them.", "values": {"electron_mass_mₑ": null, "hole_mass_mₑ": null}, "structure": {"cell": {"a": 5.928, "c": 10.647}, "sites": [["Ba", "2b", 0, 0, 0], ["Sr", "2c", "1/3", "2/3", 0.25], ["Co", "2d", "2/3", "1/3", 0.25], ["F", "12i", 0.0438, 0.3783, 0.6428]], "relaxed_in": "r²SCAN+U (U = 2.3 eV on Co)", "starting_structure": "a calculated one from the Alexandria database"}, "ground_state": {"method": "r²SCAN+U", "program": "dft", "energy_above_hull_meV_per_atom": 108, "magnetic_order": "ferromagnetic", "kind_of_order_is_decided_in_this_method": false}, "notes_on_the_results": {"notes": ["Carrier masses, by BoltzTraP2 on the DFT code's bands in r²SCAN+U without spin–orbit coupling, whose gap is 4.09 eV. They are averaged over the carriers in all of a band edge's valleys at 300 K, with one relaxation time. The figures in these notes are only a guide, and aren't given as values.", "Electrons, whose edge lies at Γ: 2400 mₑ in the ab plane and 1200 along c, with a harmonic mean of 1800. Their density-of-states mass, that of one band with both spins which would hold as many carriers as all their valleys do, is 31.7 mₑ. At the edge's own wavevector, the next band of its spin lies 0.01 eV higher. Among the states within 0.1 eV of the edge, that vertical distance falls to zero. The other spin's edge lies about 0.35 eV higher.", "Holes, whose edge lies at Γ: 160 mₑ in the ab plane and 110 along c, with a harmonic mean of 140. Their density-of-states mass, that of one band with both spins which would hold as many carriers as all their valleys do, is 28.0 mₑ. Two bands of one spin meet at the edge. The other spin's edge lies about 0.87 eV lower.", "These masses aren't settled, since they fail our usual checks: the holes' interpolated slopes are too far from the calculated ones.", "The remaining notes are on the crystal's structure and ground state.", "The magnetic order is undecided, since the lowest states are too close to rank with confidence."]}, "run_times": {"this_property": ["r²SCAN+U single point with band energies, 4 runs (18 atoms, 150 k-points, spin-polarised): from 22 s (bands at 28 k-points) to 1.7 min (bands at 320 k-points) on 16 vCPUs, summing to 3.7 min.", "BoltzTraP2, band interpolation and Boltzmann transport (18 atoms, 8 bands, 34 irreducible k-points): 4 s on 4 vCPUs (AMD EPYC).", "Together these used 59 vCPU-minutes."]}}